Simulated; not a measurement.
{"formula": "La4Ru2Rh", "space_group": "Fdd2", "property": "relaxed structure and formation energy", "method": {"name": "r²SCAN", "program": "dft", "known_error": "On alloys and other crystals with few anions or none in our tests, it missed measured formation enthalpies by 0.05 eV per atom and volumes by 1.5% on average. Its competing phases and elements may have used any of our builds. Put on one zero, their energies agreed within 0.13 meV per atom in nine of ten, but about one magnetic run in fifty ended in another state."}, "notes": ["DFT took every step of the relaxation. No distortion of lower symmetry was looked for, except any that an order of spins or orbitals brings, so the crystal may be unstable against one.", "The hull is built from a list of measured and predicted phases of these elements, in the same method. Most of those were relaxed by a learned potential and then loosely by DFT, which in a few left the potential's cell as it was.", "In our tests the cohesive energies of 22 transition metals missed by 0.4 eV per atom on average, and a compound carries its elements' errors in proportion.", "The states at the Fermi level are averaged over about 0.1 eV.", "A label such as La1 counts that element's sites, in the structure's order.", "The formation energy is relative to double hcp La, hcp Ru and fcc Rh.", "Our list of phases has no other structure of this formula, so none was compared."], "caution": "Some of these results are doubtful; see the notes after them.", "values": {"formation_energy_eV_per_atom": -0.361, "energy_above_hull_meV_per_atom": 77, "cohesive_energy_eV_per_atom": 5.18, "band_gap_eV": 0.0, "states_at_fermi_level_per_eV_per_atom": 0.74, "unenhanced_sommerfeld_coefficient_mJ_per_K2_per_mol_of_atoms": 1.75, "density_g_per_cm3": 7.92, "volume_Å3_per_atom": 25.79, "magnetic_order": "none", "dimensions_of_bonding": 3, "is_polar": true, "nearest_neighbours_Å": {"La–Ru": 2.49, "La–Rh": 2.9}, "neighbours": {"La1": "4 Ru (1 at 2.56 and 3 at 3.18 to 3.56 Å), 2 Rh at 2.90 and 3.09 Å and 6 La at 3.66 to 3.89 Å", "La2": "4 Ru (1 at 2.49 and 3 at 3.09 to 3.59 Å), 2 Rh at 2.94 and 3.71 Å and 6 La at 3.64 to 3.89 Å", "Ru": "8 La (2 at 2.49 to 2.56 and 6 at 3.09 to 3.59 Å, the nearest two 100° apart)", "Rh": "8 La (6 at 2.90 to 3.09 and 2 at 3.71 Å)"}, "shortest_distances_of_other_pairs_Å": {"Ru–Rh": 3.94}, "lowest_mixture_of_other_formulas": [{"formula": "La2Ru", "space_group": "Pnma", "share_of_atoms": 0.429, "formation_energy_eV_per_atom": -0.319, "structure_is_from": "OQMD"}, {"formula": "LaRh", "space_group": "P6_3/mmc", "share_of_atoms": 0.286, "formation_energy_eV_per_atom": -0.812, "structure_is_from": "Alexandria"}, {"formula": "LaRu", "space_group": "P6_3/mmc", "share_of_atoms": 0.286, "formation_energy_eV_per_atom": -0.244, "structure_is_from": "OQMD"}], "energy_above_that_mixture_meV_per_atom": 77}, "structure": {"cell": {"a": 12.79, "b": 12.819, "c": 8.81}, "sites": [["La", "16b", 0.0592, 0.13, 0], ["La", "16b", 0.1178, 0.42, 0.8513], ["Ru", "16b", 0.0389, 0.1843, 0.2786], ["Rh", "8a", 0, 0, 0.7176]], "relaxed_in": "r²SCAN", "before_relaxation": {"source": "a calculated one from the Alexandria database", "space_group": "Cc", "cell": {"a": 8.772, "b": 13.303, "c": 7.489, "beta": 124.96}, "sites": [["La", "4a", 0, 0.0161, 0], ["La", "4a", 0.0369, 0.4538, 0.8496], ["La", "4a", 0.1284, 0.264, 0.2426], ["La", "4a", 0.2671, 0.1909, 0.8347], ["Ru", "4a", 0.2946, 0.0764, 0.4749], ["Ru", "4a", 0.3789, 0.3354, 0.1521], ["Rh", "4a", 0.2766, 0.3749, 0.6616]]}}, "notes_on_the_results": {"notes": ["The crystal's relaxation began in space group Cc with 14 atoms in the primitive cell, and ended within 0.03 Å of the higher symmetry of space group Fdd2.", "Started from a learned potential's guess instead, DFT relaxes the crystal into another form, which isn't clearly lower.", "No lower state came from starting with parallel spins."]}, "run_times": {"relaxation_and_ground_state": ["The learned potential PET-MAD, first guess at the structure, which DFT may not use (14 atoms): 17 s on 4 vCPUs (AMD EPYC).", "r²SCAN single point, 4 runs (14 atoms): from 54 s (96 k-points, light settings) to 64 s (3×3×3 k-mesh, spin-polarised) on 4 vCPUs (Intel Xeon), summing to 4.0 min.", "r²SCAN single point, 5 runs (14 atoms): from 16 s (96 k-points, spin-polarised, light settings) to 50 s (108 k-points, spin-polarised, light settings) on 16 vCPUs, summing to 2.6 min.", "r²SCAN relaxation, 6 runs (14 atoms): from 13 s (108 k-points, 2 steps) to 99 s (108 k-points, 16 steps) on 16 vCPUs, summing to 5.1 min.", "r²SCAN single point with band energies (14 atoms, 5×5×5 k-mesh, bands at 183 k-points): 51 s on 16 vCPUs (Intel Xeon).", "Together these used 2.6 vCPU-hours."]}}